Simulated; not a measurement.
{"formula": "CdAl4As4Se", "space_group": "R3m", "property": "point defect", "of": {"defect": "As on Se's site"}, "method": {"name": "HSE06 supercell at one k-point, with the atoms held where r²SCAN left them after a search in PBEsol, and corrected for its size", "program": "VASP 6.6.1, with our DFT code for the band gap and the permittivities, and pydefect 0.10.1 for the correction", "known_error": "This sort of defect wasn't checked systematically, but donors' levels deeper than 0.1 eV were 0.3 eV from measured ones on average, and anion vacancies' 0.5 eV; it binds localised holes less deeply than our study in r²SCAN, by up to 2 eV in the widest gaps."}, "notes": ["Charges from +1 to −1 were calculated, in a supercell of 70 atoms whose images lie 10.7 Å apart. There, at one mean-value k-point, away from Γ, VASP relaxed nine defect structures with PBEsol, and then, with r²SCAN, the best at each charge that the defect held. A relaxation stops, often at its first step in the second functional, once it is predicted to gain under 4 meV more in the first or 8 meV in the second, and that gain is counted. One that runs out of steps may have up to 50 meV left. The size correction (after Kumagai and Oba) uses a static permittivity of 10.2 to 10.5 by axis.", "Only the nearest neighbours are listed, so longer bonds may be left out.", "The remaining notes are on the crystal's structure and ground state.", "The gap in r²SCAN is typically 20 to 30% too narrow, by our tests."], "caution": "Some of these results are doubtful; see the notes after them.", "structure": {"cell": {"a": 4.05, "c": 50.354}, "sites": [["Cd", "3a", 0, 0, 0], ["Al", "3a", 0, 0, 0.1964], ["Al", "3a", 0, 0, 0.4], ["Al", "3a", 0, 0, 0.5944], ["Al", "3a", 0, 0, 0.7982], ["As", "3a", 0, 0, 0.0512], ["As", "3a", 0, 0, 0.2455], ["As", "3a", 0, 0, 0.4491], ["As", "3a", 0, 0, 0.8473], ["Se", "3a", 0, 0, 0.642]], "relaxed_in": "r²SCAN", "starting_structure": "a calculated one, made by putting other elements into a structure from the Materials Project or the Crystallography Open Database and relaxing it with the learned potential PET-OMat"}, "values": {"host_band_gap_eV": 2.24, "stable_charges": [0, -1], "further_charges_may_be_stable": true, "transition_levels": [{"charges": "0/-1", "above_valence_band_eV": 0.56, "below_conduction_band_eV": 1.68}]}, "ground_state": {"method": "r²SCAN", "program": "our DFT code", "energy_above_hull_meV_per_atom": 11, "magnetic_order": "none"}, "notes_on_the_results": {"notes": ["VASP then ran HSE06 on three of the defect's structures and on the perfect cell, with the atoms held. Those are the states that were stable in r²SCAN or might become so, and the hybrid hasn't tested any other charge. The valence-band top is the perfect cell's highest level, moved by r²SCAN's step from its k-point to the true top, and the gap of 2.2 eV is HSE06's by our DFT code.", "As the Fermi level rises through the gap, the defect's charge goes from 0 to −1. (0/−1) lies 0.56 eV above the valence-band top and 1.68 eV below the conduction-band bottom. No positive state was found to be stable in the gap (but no starting structure put a second hole into the first one's distortion).", "Counting from the valence-band top, the study from r²SCAN's energies, in the same gap, has (0/−1) at 0.72 eV. That study's energy at a charge of 0 isn't plain r²SCAN's, whose self-interaction tends to spread a carrier. The trapped hole's energy is taken from its orbital, as calculated in the same structure without that carrier.", "At a charge of −1, it has 1 Al at 2.36 Å and 3 Cd at 2.54 Å, where Se had 1 Al at 2.40 Å and 3 Cd at 2.65 Å. At a charge of 0, with one unpaired electron and 44% of the atoms' spin on one As, it has 1 Al at 2.40 Å and 3 Cd at 2.57 to 2.63 Å, where Se had 1 Al at 2.40 Å and 3 Cd at 2.65 Å.", "At a charge of 0 a carrier has a wide orbital, which in so small a cell gains up to 0.08 eV too much by exchange with itself, so it may be bound that much less. With self-interaction taken out, the study in r²SCAN traps a hole 0.72 eV from the valence-band top, at a charge of 0. Methods can differ by half an eV or more on such a carrier, even on one structure."]}, "run_times": {"this_property": ["Our DFT code, r²SCAN single point (10 atoms, 49 k-points): 10 s on 4 vCPUs (AMD EPYC).", "Our DFT code, HSE06 single point with band energies (10 atoms, 49 k-points, bands at 1 k-point): 46 s on 16 vCPUs (AMD EPYC).", "Our DFT code, r²SCAN single point with band energies (10 atoms, 100 k-points, bands at 4 k-points): 12 s on 4 vCPUs (AMD EPYC).", "Our DFT code, r²SCAN DFPT Γ-point phonons, permittivity and Born charges with their ground state (10 atoms, 100 k-points, 675-point k-mesh for the density and further k-points of its own for the field's response): 54 s on 16 vCPUs (AMD EPYC).", "pydefect, finite-size charge corrections, 14 runs: 2 to 3 s each on 4 vCPUs, summing to 36 s.", "Its runs, timed or not, include those on the perfect crystal, and the semilocal search for the defect's structures."]}}